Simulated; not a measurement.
{"formula": "Na2Ga2SiS6", "space_group": "Fdd2", "property": "refractive index and optical absorption", "method": {"name": "r²SCAN by independent particles, moved to HSE06's gap, without excitons, local fields, phonons or spin–orbit coupling", "program": "dft", "known_error": "In our tests on 54 crystals with direct gaps over 1.2 eV, it missed the refractive index measured below the gap by 3% on average, while Abbe numbers were about a quarter too high, and absorption near the edge was often only half the measured."}, "notes": ["The remaining notes are on the crystal's structure and ground state.", "The gap in r²SCAN is typically 20 to 30% too narrow, by our tests."], "structure": {"cell": {"a": 12.517, "b": 22.257, "c": 7.327}, "sites": [["Na", "16b", 0.0839, 0.209, 0], ["Ga", "16b", 0.1052, 0.1183, 0.5372], ["Si", "8a", 0, 0, 0.2518], ["S", "16b", 0.0514, 0.4278, 0.584], ["S", "16b", 0.0692, 0.3594, 0.0683], ["S", "16b", 0.1161, 0.2739, 0.6671]], "relaxed_in": "r²SCAN", "starting_structure": "a guess, made by putting other elements into another crystal's structure, and relaxing or resizing it with learned potentials"}, "values": {"refractive_index_at_long_wavelengths": 2.09, "electronic_permittivity": 4.37, "refractive_index_at_589_nm": 2.16, "refractive_index_at_589_nm_by_polarisation": {"along a": 2.18, "along b": 2.16, "along c": 2.15}, "birefringence_at_long_wavelengths": 0.023, "birefringence_at_589_nm": 0.028, "abbe_number": 21, "onset_of_direct_absorption_at_1_per_μm_eV": 4.25, "onset_above_band_gap_eV": 0.23, "onset_of_direct_absorption_at_10_per_μm_eV": 4.63, "direct_absorption_at_589_nm_per_μm": 0, "efficiency_of_an_ideal_solar_cell_0.5_μm_thick_by_direct_absorption_percent": 0.0}, "ground_state": {"method": "r²SCAN", "program": "dft", "energy_above_hull_meV_per_atom": 0, "magnetic_order": "none"}, "notes_on_the_results": {"notes": ["Every transition is moved up by 0.62 eV, which makes the least direct gap 4.02 eV, as in HSE06. That is also its band gap.", "The transition across r²SCAN's least direct gap, at Γ, is weak: its Kane energy 2|p|²/m is 0.89 eV, as a mean over polarisations (0.00 along a, 0.00 along b and 2.7 along c). The first transition at that point whose mean Kane energy is 1 eV or more lies 0.21 eV higher.", "Some polarisation reaches 1 per μm at 4.10 eV, and at 4.33 eV all of them do, a spread of 0.23 eV. By axis, it is first reached at 4.33 eV along a, 4.25 eV along b and 4.10 eV along c.", "Up to 11 eV, the mean ε₂, smoothed by 0.1 eV, has peaks of 7.6 at 6.6 eV and 7.6 at 8.1 eV.", "The onsets share the error of HSE06's gap. In our tests on crystals other than halides to which it gave 4 to 6 eV, HSE06 missed 14 measured band gaps by 0.4 eV on average, nearly always too narrow, and 28 edges of absorption by as much, either way."]}, "run_times": {"this_property": ["HSE06 single point with band energies (22 atoms, 15 k-points, bands at 5 k-points): 75 s on 16 vCPUs (Intel Xeon).", "r²SCAN single point with independent-particle optics (22 atoms, 48 k-points, 24-point k-mesh for the optics, 179 bands, k·p interpolation between the k-points): 2.4 min on 4 vCPUs (Intel Xeon).", "r²SCAN single point with independent-particle optics (22 atoms, 48 k-points, 1 k-point for the optics, 43 empty bands): 70 s on 4 vCPUs (Intel Xeon).", "Together these used 34 vCPU-minutes."]}}